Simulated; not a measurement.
{"formula": "NaBaPuCl6", "space_group": "P-31c", "property": "band gap", "method": {"name": "HSE06, without phonons or spin–orbit coupling", "program": "dft", "known_error": "We have no test on such magnets, and in our tests on four magnetic dioxides of actinides HSE06 missed the measured gap by 0.3 eV on average."}, "notes": ["Spin–orbit coupling, which is left out, splits a partly filled f shell, and may change this gap markedly.", "The remaining notes are on the crystal's structure and ground state.", "A partly filled 5f shell has several states in r²SCAN, and a calculation can end in one that is up to 0.1 eV per atom above the lowest, with another gap and another ranking of the magnetic orders.", "r²SCAN puts the filled 5f levels of plutonium too high and the empty ones too low, so the real gap may be much wider than r²SCAN's, as it was by 1.5 to 2 eV in our tests of three dioxides.", "r²SCAN+rVV10 can choose the wrong magnetic order, or give one to a crystal that really has none."], "caution": "The crystal's structure or ground state is in some doubt; see the notes after the results.", "structure": {"cell": {"a": 7.075, "c": 13.006}, "sites": [["Na", "2c", "1/3", "2/3", 0.25], ["Ba", "2b", 0, 0, 0], ["Pu", "2d", "2/3", "1/3", 0.25], ["Cl", "12i", 0.0039, 0.3609, 0.6321]], "relaxed_in": "r²SCAN+rVV10", "starting_structure": "a calculated one from the Alexandria database"}, "values": {"band_gap_eV": 3.72, "gap_type": "direct", "valence_top_at": "Γ", "conduction_bottom_at": "Γ", "least_direct_gap_eV": 3.72, "band_gap_with_spin_orbit_eV": null}, "ground_state": {"method": "r²SCAN+rVV10", "program": "dft", "energy_above_hull_meV_per_atom": 73, "band_gap_eV": 1.15, "band_gap_with_spin_orbit_eV": 0.98, "magnetic_order": "ferromagnetic", "kind_of_order_is_decided_in_this_method": false}, "notes_on_the_results": {"notes": ["Both edges belong to the majority spin.", "The conduction bands are as low at M, to within 0.01 eV.", "HSE06 with spin–orbit coupling isn't set up here for magnets. The change that the coupling makes in r²SCAN+rVV10 would leave a gap of 3.56 eV, but what it does to this partly filled shell there needn't hold in HSE06.", "The remaining notes are on the crystal's structure and ground state.", "The ground state's moments on plutonium are the spins alone, without the orbital moments that spin–orbit coupling brings. The real moments on plutonium, and their order, may be quite different, or they may vanish.", "The magnetic order is undecided, since the lowest states are too close to rank with confidence. The spins lie 7.1 Å or more apart and hardly couple, so they would be paramagnetic at all but the lowest temperatures.", "A distortion to a lower symmetry strains the crystal by up to 0.6% and shifts atoms by up to 0.02 Å, which is averaged out in the structure that is given."]}, "run_times": {"this_property": ["HSE06 single point with band energies, 2 runs (18 atoms, 18 k-points, bands at 5 k-points, spin-polarised): 5.2 to 6.2 min each on 32 vCPUs (Intel Xeon).", "PBEsol+U single point, 2 runs (18 atoms, 4 k-points, spin-polarised): 25 to 31 s each on 4 vCPUs (Intel Xeon).", "PBEsol+U search for the lowest filling of the orbitals (18 atoms, 4 k-points, spin-polarised, light settings): 95 s on 4 vCPUs (Intel Xeon).", "Together these used 6.2 vCPU-hours."]}}